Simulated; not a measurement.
{"formula": "ZnGaON", "space_group": "Pmc2_1", "property": "surface energy and band edges", "of": {"face": "(0 0 1)", "terminations": ["half a plane of O, with ZnGa at 1.90 Å beneath it as cut", "half a plane of O, with N at 0.11 Å beneath it as cut"]}, "method": {"name": "r²SCAN on a slab", "program": "dft"}, "notes": ["The cut leaves half of one plane on each side, and a face that ends in a whole plane can have very different values.", "The cut breaks 5.6 Ga–O (1.93 Å), 5.6 Zn–N (1.98 Å) and 5.6 Zn–O (2.07 Å) bonds per nm², for the two new faces together.", "The slab's two sides differ, so its energy and stress are their means, and any pair of numbers is in the order of the terminations.", "The slab is bare and stoichiometric. A learned potential (PET-OMat) chose its cut.", "The remaining notes are on the crystal's structure and ground state.", "The gap of an oxide of Zn, Cd, In or tetravalent Sn in r²SCAN is often half the real one."], "caution": "Some of these results are doubtful; see the notes after them.", "values": {"mean_surface_energy_J_per_m2": null, "ionisation_energy_eV": null, "electron_affinity_eV": null}, "structure": {"cell": {"a": 3.203, "b": 5.593, "c": 5.199}, "sites": [["Zn", "2a", 0, 0.1532, 0], ["Ga", "2b", 0.5, 0.329, 0.4868], ["O", "2b", 0.5, 0.3481, 0.8582], ["N", "2a", 0, 0.1821, 0.3791]], "relaxed_in": "r²SCAN", "starting_structure": "a calculated one from the Open Quantum Materials Database", "slab": {"atoms": 64, "thickness_A": 20.8, "surface_cell": {"a": 5.59, "b": 6.41, "gamma": 90.0}}}, "ground_state": {"method": "r²SCAN", "program": "dft", "energy_above_hull_meV_per_atom": 42, "magnetic_order": "none"}, "notes_on_the_results": {"notes": ["As cut, the slab has an electric field inside, from a polar cut or from charge that passes between its sides, and it wasn't relaxed. Another termination of this face needn't have one. Such a field tilts a slab's levels, and makes its energy depend on its thickness. So its figures are unreliable, and none is given as a value.", "The remaining notes are on the crystal's structure and ground state.", "The crystal lies 42 meV per atom above another structure of this formula, one from our own calculations in space group P3m1."], "on_the_method": {"known_error": "None applies, since it gives no value."}}, "run_times": {"this_property": ["The learned potential PET-OMat, first guess at the structure, which DFT may not use (8 atoms): 15 s on 4 vCPUs (AMD EPYC).", "The learned potential PET-OMat, screening and relaxations of candidate slabs, 4 runs (at most 128 atoms): from 41 s (1 face) to 3.5 min (13 faces) on 16 vCPUs, summing to 6.0 min.", "r²SCAN relaxation in a fixed cell, 7 runs (cell with vacuum): from 12 s (24 atoms, 20 k-points, 4 steps) to 3.7 min (80 atoms, 30 k-points, 5 steps) on 16 vCPUs (Intel Xeon), summing to 7.0 min.", "r²SCAN single point, 10 runs: from 10 s (8 atoms, 147 k-points) to 64 s (32 atoms, 16 k-points, cell with vacuum) on 4 vCPUs (Intel Xeon), summing to 4.5 min.", "r²SCAN single point, 15 runs: from 23 s (48 atoms, 12 k-points, cell with vacuum) to 8.3 min (80 atoms, 72 k-points, cell with vacuum) on 16 vCPUs (Intel Xeon), summing to 34 min.", "r²SCAN single point with band energies, 2 runs (cell with vacuum): 38 s (32 atoms, 28 k-points, bands at 37 k-points) and 47 s (48 atoms, 16 k-points, bands at 22 k-points) on 16 vCPUs (Intel Xeon).", "r²SCAN single point with band energies (8 atoms, 108 k-points, bands at 1 k-point): 7 s on 4 vCPUs (Intel Xeon).", "HSE06 single point with band energies (8 atoms, 108 k-points, bands at 1 k-point): 12 s on 16 vCPUs (Intel Xeon).", "HSE06 single point, 3 runs (cell with vacuum): from 64 s (24 atoms, 12 k-points) to 4.2 min (48 atoms, 12 k-points) on 16 vCPUs (Intel Xeon), summing to 6.3 min.", "Together these used 15 vCPU-hours.", "These runs were for 6 cuts of its faces together."]}}